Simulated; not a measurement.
{"formula": "NiPd2", "space_group": "I4/mmm", "property": "magnetic moments under pressure", "method": {"name": "r²SCAN, from cells of slightly less and more volume with the shape and atoms relaxed, at 0 K", "program": "dft", "known_error": "In our tests of r²SCAN on three strongly magnetic metals, the net moment's fall with pressure was within 12% of the measured one in two of them, but three times too small in YFe₂, and in 29 crystals whose d ln m/d ln V was 1 or more, another meta-GGA found no magnetic order in half, and typically differed by a factor of two in the rest."}, "notes": ["The remaining notes are on the crystal's structure and ground state.", "r²SCAN can give a metal moments that are too large, or that the real one lacks, and can choose the wrong order."], "values": {"log_moment_slope_with_log_volume": 0.31, "hydrostatic_bulk_modulus_GPa": 187}, "structure": {"cell": {"a": 2.742, "c": 10.868}, "sites": [["Ni", "2a", 0, 0, 0], ["Pd", "4e", 0, 0, 0.3438]], "relaxed_in": "r²SCAN", "starting_structure": "a calculated one from the Alexandria database"}, "ground_state": {"method": "r²SCAN", "program": "dft", "energy_above_hull_meV_per_atom": 4, "magnetic_order": "ferromagnetic"}, "notes_on_the_results": {"notes": ["With 2% less and more volume (steps of 0.02 in ln V), and the shape and atoms relaxed, in the same magnetic order, the pressure changes by +3.94 and −3.53 GPa, which is a bulk modulus of 187 GPa. Each 1% of volume changes a by 0.32% and c by 0.35%.", "The integral of the spin density's size, which is 0.62 μB per atom, changes by −0.65% when squeezed and by +0.60% when stretched, so d ln m/d ln V is 0.31. The net moment changes by −0.008 and +0.008 μB per formula unit."]}, "run_times": {"this_property": ["r²SCAN relaxation in a fixed cell, 7 runs (3 atoms, 5,400 k-points, spin-polarised): from 11 s (1 step) to 17 s (3 steps) on 16 vCPUs (AMD EPYC), summing to 1.7 min."]}}